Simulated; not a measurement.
{"formula": "InCrSe3", "space_group": "Pnma", "property": "lattice thermal conductivity", "of": {"temperature_K": 600}, "method": {"name": "the phonons' Boltzmann equation with three-phonon, four-phonon and isotope scattering but none by spins, and wave-like tunnelling between branches, on forces from r²SCAN+rVV10", "program": "The DFT code, phono3py 4.13 and FourPhonon 1.3, with our own scripts for the force constants", "known_error": "In our test of r²SCAN near 300 K on 44 crystals that are bonded in three dimensions, it lay typically 13% above single crystals' measured values and 50% above polycrystals', and one in ten was off by a factor of 2. None of those was a metal or a magnet, or held hydrogen."}, "notes": ["The crystal is taken as perfectly ordered, and any mixing of its elements on one kind of site, as in a solid solution, would usually lower the conductivity, and greatly if their masses differ widely.", "The conductivity is a mean over directions, for the perfect lattice as it is at 0 K, whether or not that survives to this temperature.", "The force constants were fitted to the forces in 70 randomly displaced supercells, with Born charges found by perturbation theory with PBEsol+U, on the crystal as relaxed in that, with a U of 2.8 eV on Cr.", "The forces are those of the antiferromagnetic state that was calculated, at 0 K. Heat that the spins carry is left out, and so is their scattering of phonons. That scattering would lower the lattice's part, above all where the spins are disordered. In our test at 300 K, MnF₂, MnO and MnTe, and NiO and Fe₂O₃ with a U, came out at 0.7 to 1.4 times their measured conductivities, but Cr₂O₃ at 3.4 times.", "The strongest bonds set the cubic forces' share, which says little of a loosely held atom.", "The carriers' medians are weighted by the heat that each mode carries, and that of the free path needn't be the product of the other two. These medians follow whichever modes still carry the heat, so more scattering can raise them.", "The carriers' speed along a direction is only its part that way, and the figures that name no direction are of the mean.", "Branches are counted from the lowest at each wavevector.", "The phonons' mesh has 325 wavevectors, and a listed mode's share of the heat is that of all its equivalent wavevectors together. The modes nearest Γ also stand for the longer waves that the mesh misses, so their shares, and those of the lowest frequencies, depend on the mesh.", "Tunnelling between branches is in the conductivity, and is left out of the shares of the heat and of the medians.", "An element's sites are numbered in the order in which the structure lists them.", "The heat capacity and the diffusivity too are the vibrations' alone.", "Wavevectors q are in the reciprocal axes of the conventional cell.", "The remaining notes are on the crystal's structure and ground state.", "Without a U, the gap in r²SCAN+rVV10 of a compound with moments on an open d shell can be several times too narrow.", "r²SCAN+rVV10 can choose the wrong magnetic order, or give one to a crystal that really has none."], "structure": {"cell": {"a": 10.581, "b": 3.862, "c": 12.696}, "sites": [["In", "4c", 0.2238, 0.25, 0.1985], ["Cr", "4c", 0.4099, 0.25, 0.8911], ["Se", "4c", 0.2514, 0.25, 0.4004], ["Se", "4c", 0.4359, 0.25, 0.6861], ["Se", "4c", 0.4304, 0.25, 0.0911]], "relaxed_in": "r²SCAN+rVV10", "starting_structure": "a calculated one from the Alexandria database"}, "values": {"conductivity_W_per_m_K": 2.8, "conductivity_by_axis_W_per_m_K": {"a": 1.5, "b": 5.5, "c": 1.4}, "isotopically_pure_conductivity_W_per_m_K": 2.8, "conductivity_in_100_nm_grains_W_per_m_K": 1.9, "conductivity_by_axis_within_one_100_nm_grain_W_per_m_K": {"a": 0.87, "b": 3.9, "c": 0.91}, "frequency_below_which_heat_is_carried_in_100_nm_grains_cm-1": {"50%": 48, "90%": 90}, "percent_of_heat_by_the_lowest_three_branches_in_100_nm_grains": 32, "lattice_thermal_diffusivity_mm2_per_s": 1.8, "isochoric_heat_capacity_MJ_per_m3_K": 1.57, "heat_carriers": {"median_free_path_nm": 29, "median_speed_km_per_s": 1.6, "median_lifetime_ps": 18, "percent_of_heat_capacity_that_carries_half_the_heat": 1.5}, "heat_carriers_along_the_best_direction": {"median_speed_km_per_s": 1.5, "median_lifetime_ps": 12, "percent_of_heat_capacity_that_carries_half_the_heat": 1.7}, "heat_carriers_along_the_worst_direction": {"median_speed_km_per_s": 1.3, "median_lifetime_ps": 37, "percent_of_heat_capacity_that_carries_half_the_heat": 0.23}, "frequency_below_which_heat_is_carried_cm-1": {"50%": 32, "90%": 80}, "percent_of_heat_by_frequency_cm-1": {"0 to 20": 24, "20 to 40": 34, "40 to 60": 17, "60 to 80": 14, "80 to 100": 5, "100 to 120": 3, "over 120": 3}, "percent_of_heat_by_branch": {"1": 19, "2": 17, "3": 6, "4": 15, "5": 6, "6": 4, "7 to 60": 33}, "modes_that_carry_the_most_heat": [{"branch": 4, "at": "q = (0, 1/13, 0)", "equivalent_wavevectors": 2, "frequency_cm-1": 28, "speed_km_per_s": 3.9, "lifetime_ps": 54, "percent_of_heat": 3.4}, {"branch": 4, "at": "q = (0, 1/13, 1/5)", "equivalent_wavevectors": 4, "frequency_cm-1": 30, "speed_km_per_s": 3.5, "lifetime_ps": 40, "percent_of_heat": 3.0}, {"branch": 2, "at": "q = (0, 0, 1/5)", "equivalent_wavevectors": 2, "frequency_cm-1": 11, "speed_km_per_s": 1.9, "lifetime_ps": 230, "percent_of_heat": 2.4}, {"branch": 4, "at": "q = (1/5, 1/13, 0)", "equivalent_wavevectors": 4, "frequency_cm-1": 31, "speed_km_per_s": 3.2, "lifetime_ps": 35, "percent_of_heat": 2.4}, {"branch": 2, "at": "q = (1/5, 0, 0)", "equivalent_wavevectors": 2, "frequency_cm-1": 13, "speed_km_per_s": 2.0, "lifetime_ps": 140, "percent_of_heat": 2.2}, {"branch": 1, "at": "q = (1/5, 1/13, 1/5)", "equivalent_wavevectors": 8, "frequency_cm-1": 14, "speed_km_per_s": 1.6, "lifetime_ps": 63, "percent_of_heat": 1.8}, {"branch": 1, "at": "q = (0, 1/13, 0)", "equivalent_wavevectors": 2, "frequency_cm-1": 10, "speed_km_per_s": 1.9, "lifetime_ps": 130, "percent_of_heat": 1.8}, {"branch": 4, "at": "q = (1/5, 1/13, 1/5)", "equivalent_wavevectors": 8, "frequency_cm-1": 32, "speed_km_per_s": 2.5, "lifetime_ps": 24, "percent_of_heat": 1.6}], "heat_capacity_weighted_anharmonic_linewidth_percent_of_frequency": 2.6, "cubic_forces_at_classical_thermal_displacements_percent_of_harmonic": 25, "four_phonon_percent_of_heat_carrying_phonons_scattering": 15, "tunnelling_percent_of_conductivity": 5}, "ground_state": {"method": "r²SCAN+rVV10", "program": "dft", "energy_above_hull_meV_per_atom": 31, "magnetic_order": "antiferromagnetic"}, "notes_on_the_results": {"notes": ["The conductivity would be 19% higher without four-phonon scattering, and 5% lower in the relaxation-time approximation.", "Our own correction for the longest sound waves, which phono3py's mesh samples poorly, gives 12% of the conductivity.", "The grains' walls are taken to scatter every phonon. The conductivity in grains includes 0.13 W/(m K) of tunnelling, which was calculated again with the walls' scattering added to the modes' widths. The values by axis within one grain include tunnelling.", "Tunnelling isn't calculated again for the mean values without four-phonon scattering and with one isotope of each element, but is held at 0.13 W/(m K).", "By the fitted force constants, the lowest optical mode at Γ is 21 cm⁻¹, with 48% of its kinetic energy on Se (23% on Se2 and 20% on Se1) and 46% on In; and the lowest mode of the waves that double the cell, at q = (0, 0, 1/2), is 19 cm⁻¹, moving the atoms mostly along b, with 58% of its kinetic energy on Se (20% on Se1 and 19% on Se2), 29% on In and 13% on Cr. Under 40 cm⁻¹ the fit can be off by tens of cm⁻¹, and can hide a weak instability. A mode can be low because its atoms are heavy, so these shares needn't show which atom is held most loosely.", "A separate calculation of its harmonic spectrum, by frozen waves, found no imaginary mode at its own wavevectors."]}, "run_times": {"this_property": ["Drawing of randomly displaced supercells: 2 s on 4 vCPUs (AMD EPYC).", "r²SCAN+rVV10 single point, 74 runs (spin-polarised): from 27 s (60 atoms, 5 k-points) to 3.6 min (100 atoms, 12 k-points) on 16 vCPUs, summing to 1.7 h.", "PBEsol+U single point (20 atoms, 20 k-points, spin-polarised): 22 s on 4 vCPUs (AMD EPYC).", "PBEsol+U single point, 2 runs (20 atoms, spin-polarised): 18 s (84 k-points) and 24 s (96 k-points) on 16 vCPUs (AMD EPYC).", "PBEsol+U relaxation (20 atoms, 40 k-points, spin-polarised, 5 steps): 33 s on 16 vCPUs (AMD EPYC).", "PBEsol+U single point with band energies, 4 runs (20 atoms, 84 k-points, spin-polarised): from 25 s (bands at 6 k-points) to 57 s (bands at 101 k-points) on 16 vCPUs (AMD EPYC), summing to 2.7 min.", "PBEsol+U DFPT permittivity and Born charges with their ground state (20 atoms, 48 k-points, further k-points of its own for the field's response, spin-polarised): 4.4 min on 16 vCPUs (AMD EPYC).", "phono3py and FourPhonon, phonon Boltzmann transport with three-phonon scattering and randomly sampled four-phonon processes, after a fit of force constants to given forces (20 atoms, 325 three-phonon q-points): 3.9 min on 16 vCPUs (Intel Xeon).", "Together these used 30 vCPU-hours."]}}